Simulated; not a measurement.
{"formula": "NiP2O7", "space_group": "P-1", "property": "electric field gradients and quadrupole couplings", "method": {"name": "r²SCAN+U (U = 2.4 eV on Ni)", "program": "our DFT code", "known_error": "In our tests on 74 crystals, none a known magnet or with a U, 83 quadrupole couplings lay typically 10% from the measured ones, but small ones can be far off, and in four salts with nearly degenerate d orbitals Fe's Mössbauer splittings were mostly 1.6 to 3 times too large."}, "notes": ["The gradients are for atoms at rest. Vzz is the tensor's principal value of largest size. A coupling is the size of eQVzz/h, for the isotope's tabulated quadrupole moment Q (Stone, IAEA, INDC(NDS)-0833, 2021). A site's number counts its element's sites in the structure's order.", "The gradient at Ni is less sure than the known error says. In our repeats of gradients over 0.3 × 10²¹ V/m² that passed our other checks, our DFT code's and VASP's sizes differed by over a quarter at 17 of 48 sites of Ni and 12 of 44 of Ir, against 4% of all others.", "The gradients are those of the magnetic state, whose order, uneven filling of the orbitals or slight distortion can give a site a gradient or an asymmetry that the structure's symmetry forbids. Where it makes a site's atoms differ, the largest is given. An NQR line leaves out the hyperfine field of that order, which would split it.", "The remaining notes are on the crystal's structure and ground state.", "In our tests on oxides, the gap in r²SCAN with a U missed measured ones by 0.5 eV on average, and was about as often too wide as too narrow.", "r²SCAN+U can choose the wrong magnetic order, or give one to a crystal that really has none."], "caution": "Some of these results are doubtful; see the notes after them.", "values": {"sites": {"Ni": {"Vzz_1e21_V_per_m2": -1.9, "asymmetry": 0.4, "isotope": "61Ni", "quadrupole_coupling_size_MHz": 7.43, "highest_NQR_line_MHz": 3.81}, "P1": {"Vzz_1e21_V_per_m2": 4.79, "asymmetry": 0.53}, "P2": {"Vzz_1e21_V_per_m2": 5.59, "asymmetry": 0.55}, "O1": {"Vzz_1e21_V_per_m2": 8.09, "asymmetry": 0.35, "Vzz_axis": "towards a neighbouring P", "isotope": "17O", "quadrupole_coupling_size_MHz": 5.01, "highest_NQR_line_MHz": 1.47}, "O2": {"Vzz_1e21_V_per_m2": -9.98, "asymmetry": 0.57, "Vzz_axis": "at 89° to its shortest bond (to P)", "isotope": "17O", "quadrupole_coupling_size_MHz": 6.18, "highest_NQR_line_MHz": 1.75}, "O3": {"Vzz_1e21_V_per_m2": -11.3, "asymmetry": 0.16, "Vzz_axis": "at 89° to its shortest bond (to P)", "isotope": "17O", "quadrupole_coupling_size_MHz": 7.0, "highest_NQR_line_MHz": 2.09}, "O4": {"Vzz_1e21_V_per_m2": -9.54, "asymmetry": 0.17, "Vzz_axis": "at 82° to its shortest bond (to P)", "isotope": "17O", "quadrupole_coupling_size_MHz": 5.91, "highest_NQR_line_MHz": 1.76}, "O5": {"Vzz_1e21_V_per_m2": 14.0, "asymmetry": 0.19, "Vzz_axis": "at 19° to its shortest bond (to P)", "isotope": "17O", "quadrupole_coupling_size_MHz": 8.67, "highest_NQR_line_MHz": 2.58}, "O6": {"Vzz_1e21_V_per_m2": 15.8, "asymmetry": 0.93, "Vzz_axis": "at 79° to its shortest bond (to P)", "isotope": "17O", "quadrupole_coupling_size_MHz": 9.76, "highest_NQR_line_MHz": 2.61}, "O7": {"Vzz_1e21_V_per_m2": -7.89, "asymmetry": 0.76, "Vzz_axis": "at 82° to its shortest bond (to P)", "isotope": "17O", "quadrupole_coupling_size_MHz": 4.89, "highest_NQR_line_MHz": 1.35}}}, "structure": {"cell": {"a": 6.441, "b": 6.516, "c": 6.695, "alpha": 89.3, "beta": 113.36, "gamma": 94.08}, "sites": [["Ni", "2i", 0.1045, 0.357, 0.2044], ["P", "2i", 0.2216, 0.8524, 0.2454], ["P", "2i", 0.3487, 0.6137, 0.6572], ["O", "2i", 0.0603, 0.6688, 0.1305], ["O", "2i", 0.118, 0.0527, 0.2378], ["O", "2i", 0.1917, 0.6619, 0.7643], ["O", "2i", 0.2522, 0.4145, 0.5248], ["O", "2i", 0.3494, 0.7938, 0.4927], ["O", "2i", 0.4002, 0.9054, 0.1509], ["O", "2i", 0.4091, 0.4007, 0.1879]], "relaxed_in": "r²SCAN+U (U = 2.4 eV on Ni)", "starting_structure": "a calculated one from the Alexandria database"}, "ground_state": {"method": "r²SCAN+U", "program": "our DFT code", "energy_above_hull_meV_per_atom": 222, "magnetic_order": "ferromagnetic"}, "notes_on_the_results": {"notes": ["By Löwdin's projections, O3's p orbital along the axis of Vzz holds 1.83 electrons, and the two across it 1.57 each on average; O5's p orbital along the axis of Vzz holds 1.48 electrons, and the two across it 1.81 each on average; O6's p orbital along the axis of Vzz holds 1.23 electrons, and the two across it 1.72 each on average. These counts move charge from anions to cations, so they compare only between sites with like neighbours, and to about 0.03 electron. In our tests such counts followed large changes of a gradient, but not always those of about 10%.", "Where the asymmetry is near 1, Vzz's sign and axis say little.", "The remaining notes are on the crystal's structure and ground state.", "Another structure of this formula, one from the Materials Project in space group P2_1, lies 30 meV per atom below the crystal.", "The electrons with a U may settle in several states, and this is the lowest that a search found in this cell."]}, "run_times": {"this_property": ["Our DFT code, r²SCAN+U single point with electric field gradients (20 atoms, 150 k-points, spin-polarised): 43 s on 16 vCPUs (AMD EPYC).", "Our DFT code, r²SCAN+U single point (20 atoms, 150 k-points, spin-polarised): 84 s on 16 vCPUs (Intel Xeon).", "Together these used 34 vCPU-minutes."]}}